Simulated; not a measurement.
{"formula": "Ti5CuSn3", "space_group": "P6_3/mcm", "property": "Mössbauer parameters", "of": {"nucleus": "119Sn"}, "method": {"name": "r²SCAN", "program": "dft", "known_error": "In our tests its isomer shifts missed 27 measured ones by 0.12 mm/s on average, and its splittings were typically a quarter off, and too large for tin(II)."}, "notes": ["The parameters are for atoms at rest. Velocities are for the γ ray of 23.87 keV. The splitting has the sign of eQVzz, for the excited level's tabulated quadrupole moment Q of −132 mb (Stone, IAEA, INDC(NDS)-0833, 2021).", "The hyperfine field rests on the calculated magnetic order, leaves out its orbital and dipolar parts, and isn't given as a value. At Sb in Pd₂MnSb it was 15% too large (Phys. Rev. C 13, OSTI 7362589).", "The isomer shift is against CaSnO₃ or SnO₂, from the density at the nucleus by a straight line that is fitted to the measured shifts of 27 sites. How well it ranks similar crystals hasn't been tested.", "Spin–orbit coupling is left out, which can move the gradients at and beside Sn. In our tests it moved some heavy elements' by next to nothing, and Bi's in Bi₂Se₃ by over half.", "The gradients are those of the magnetic state, whose order, uneven filling of the orbitals or slight distortion can give a site a gradient or an asymmetry that the structure's symmetry forbids.", "Where the asymmetry is near 1, the signs and Vzz's axis say little.", "The remaining notes are on the crystal's structure and ground state.", "r²SCAN can give a metal moments that are too large, or that the real one lacks, and can choose the wrong order."], "values": {"sites": {"Sn": {"isomer_shift_mm_per_s": 1.69, "quadrupole_splitting_mm_per_s": -0.79, "Vzz_1e21_V_per_m2": 8.51, "asymmetry": 0.85, "Vzz_axis": "along c", "contact_hyperfine_field_T": null}}}, "structure": {"cell": {"a": 8.164, "c": 5.563}, "sites": [["Ti", "4d", "1/3", "2/3", 0], ["Ti", "6g", 0.2671, 0, 0.25], ["Cu", "2b", 0, 0, 0], ["Sn", "6g", 0.6168, 0, 0.25]], "relaxed_in": "r²SCAN", "starting_structure": "a calculated one from the Materials Project"}, "ground_state": {"method": "r²SCAN", "program": "dft", "energy_above_hull_meV_per_atom": 0, "magnetic_order": "ferromagnetic"}, "notes_on_the_results": {"notes": ["At Sn the calculation gives a contact hyperfine field of −13.4 T, counted as positive along the crystal's net spin moment.", "By Löwdin's projections, Sn's valence shell holds 1.39 s and 3.31 p electrons, of which the p orbital along the axis of Vzz holds 1.04 electrons, and the two across it 1.14 each on average. These counts move charge from anions to cations, so they compare only between sites with like neighbours, and to about 0.03 electron. In our tests an imbalance of under 0.2 electron followed the gradient poorly. In a few test crystals an s electron was worth about +3.6 mm/s of shift, and a p electron −0.4."]}, "run_times": {"this_property": ["r²SCAN single point with electric field gradients, 2 runs (18 atoms, spin-polarised): 2.2 min (768 k-points) and 7.4 min (324 k-points) on 16 vCPUs (AMD EPYC).", "r²SCAN single point (18 atoms, 360 k-points, spin-polarised): 92 s on 16 vCPUs (AMD EPYC).", "Together these used 3.0 vCPU-hours."]}}